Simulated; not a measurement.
{"series": "A free film of HfO2 with faces that come from the fluorite cube's {100}, 6 layers of cations thick, at its crystal's own lattice, with 1 × (O replaced by 2 F) on each face of the cell", "what_changes": "the phase and its face", "about": "These values are gathered from the members' own records, and the series may have further members that aren't given here. A pair of members is compared in the methods that have both. The methods disagree on it if two put it in opposite orders, each by more than any stated margin, and it's otherwise too close to tell if one is within that margin. Signs are counted likewise. A percentage is null where the mean size is within the margin. Agreement between methods doesn't show that they're right.", "quantities": [{"quantity": "the mean surface energy of its two faces, against free HF and H2O at 0 K, in J/m²", "methods_and_checks": ["Single points, in VASP unless another code is named, on r²SCAN+rVV10 structures that the learned potential PET-MAD searched, at 0 K with static nuclei. One-shot HSE06 is HSE06's energy and levels on r²SCAN+rVV10's orbitals, without self-consistency. It hasn't been checked against measurements. A search with twice the effort, from another seed, found a lower form, by over 0.02 J/m², in 3 of 34 films with an ending or moved ions that keep their phase. The largest gain was 0.09 J/m², or 8% of their mean surface energy. The records give the forms so found, but a film with no such start may have missed as much."], "members": [{"member": "antipolar orthorhombic (Pbca), (100)", "note": "The bare film that its change counts from is only metastable, 0.37 J/m² over one that has left the phase, in r²SCAN+rVV10.", "r²SCAN+rVV10": 0.676, "r²SCAN": 0.457, "PBEsol": 0.471, "LDA": 0.548, "one-shot HSE06": 0.431, "HSE06": 0.424}, {"member": "monoclinic (P2₁/c), (001)", "r²SCAN+rVV10": 0.183, "r²SCAN": -0.012, "PBEsol": 0.06, "LDA": 0.102, "one-shot HSE06": -0.015, "HSE06": -0.017}, {"member": "monoclinic (P2₁/c), (010)", "r²SCAN+rVV10": 0.451, "r²SCAN": 0.252, "PBEsol": 0.306, "LDA": 0.36, "one-shot HSE06": 0.255, "HSE06": 0.253}, {"member": "monoclinic (P2₁/c), (100)", "r²SCAN+rVV10": 0.638, "r²SCAN": 0.437, "PBEsol": 0.451, "LDA": 0.539, "one-shot HSE06": 0.419, "HSE06": 0.413}, {"member": "non-polar orthorhombic (Pbcn), (100)", "note": "It was cut through a plane of cations, which left at least one face grooved or stepped, with its outer plane only partly filled. Its layers here are equal groups of cations in order of their heights as cut, and one may span two planes. It lies on another cut of the crystal than the one that breaks the fewest bonds, on which it ended higher or left its phase. Like films may lie on either cut, and a difference between them can be mainly due to that. The bare film that its change counts from lies on another cut of the crystal, so that change includes rearranging the film from one cut to the other. The bare film that its change counts from is only metastable, 0.37 J/m² over one that has left the phase, in r²SCAN+rVV10.", "r²SCAN+rVV10": 0.609, "r²SCAN": 0.392, "PBEsol": 0.344, "LDA": 0.445, "one-shot HSE06": 0.306, "HSE06": 0.299}, {"member": "polar orthorhombic (Pca2₁), (001)", "note": "It has left its phase, as it was cut, and its middle fits the monoclinic (P2₁/c) crystal."}, {"member": "polar orthorhombic (Pca2₁), (010)", "note": "The bare film that its change counts from is only metastable, 0.44 J/m² over one that has left the phase, in r²SCAN+rVV10.", "r²SCAN+rVV10": 0.634, "r²SCAN": 0.423, "PBEsol": 0.436, "LDA": 0.51, "one-shot HSE06": 0.404, "HSE06": 0.399}, {"member": "polar orthorhombic (Pca2₁), (100)", "note": "The bare film that its change counts from is only metastable, 0.06 J/m² over one that has left the phase, in r²SCAN+rVV10.", "r²SCAN+rVV10": 0.206, "r²SCAN": -0.007, "PBEsol": 0.069, "LDA": 0.101, "one-shot HSE06": -0.007, "HSE06": -0.011}, {"member": "tetragonal (P4₂/nmc), (001)", "note": "It has left its phase, as it was cut. The bare film that its change counts from is only metastable, 0.19 J/m² over one that has left the phase, in r²SCAN+rVV10."}, {"member": "tetragonal (P4₂/nmc), (110)", "note": "A film that we count as having left this phase is 0.80 J/m² lower in r²SCAN+rVV10. Any faces with which it leaves its phase are passed over, so its faces needn't be those that it has at other thicknesses.", "r²SCAN+rVV10": 0.537, "r²SCAN": 0.312, "PBEsol": 0.376, "LDA": 0.459, "one-shot HSE06": 0.308, "HSE06": 0.306}], "agreement": {"margin": 0.02, "all methods": {"on_each_member's_sign": {"agree": 6, "disagree": 0, "too_close_to_tell": 2}, "on_each_pair's_order": {"agree": 24, "disagree": 1, "too_close_to_tell": 3}}, "r²SCAN against r²SCAN+rVV10": {"on_each_member's_sign": {"agree": 6, "disagree": 0, "too_close_to_tell": 2}, "on_each_pair's_order": {"agree": 25, "disagree": 0, "too_close_to_tell": 3}, "mean_difference": -0.21, "mean_absolute_difference_as_percent_of_the_mean_size": 42.7, "mean_absolute_difference_in_changes_between_members_as_percent_of_their_mean_size": 5.8}, "PBEsol against r²SCAN+rVV10": {"on_each_member's_sign": {"agree": 8, "disagree": 0}, "on_each_pair's_order": {"agree": 24, "disagree": 1, "too_close_to_tell": 3}, "mean_difference": -0.178, "mean_absolute_difference_as_percent_of_the_mean_size": 36.1, "mean_absolute_difference_in_changes_between_members_as_percent_of_their_mean_size": 24.4}, "LDA against r²SCAN+rVV10": {"on_each_member's_sign": {"agree": 8, "disagree": 0}, "on_each_pair's_order": {"agree": 24, "disagree": 0, "too_close_to_tell": 4}, "mean_difference": -0.109, "mean_absolute_difference_as_percent_of_the_mean_size": 22.1, "mean_absolute_difference_in_changes_between_members_as_percent_of_their_mean_size": 15.1}, "one-shot HSE06 against r²SCAN+rVV10": {"on_each_member's_sign": {"agree": 6, "disagree": 0, "too_close_to_tell": 2}, "on_each_pair's_order": {"agree": 24, "disagree": 0, "too_close_to_tell": 4}, "mean_difference": -0.229, "mean_absolute_difference_as_percent_of_the_mean_size": 46.6, "mean_absolute_difference_in_changes_between_members_as_percent_of_their_mean_size": 16.8}, "HSE06 against r²SCAN+rVV10": {"on_each_member's_sign": {"agree": 6, "disagree": 0, "too_close_to_tell": 2}, "on_each_pair's_order": {"agree": 24, "disagree": 0, "too_close_to_tell": 4}, "mean_difference": -0.234, "mean_absolute_difference_as_percent_of_the_mean_size": 47.5, "mean_absolute_difference_in_changes_between_members_as_percent_of_their_mean_size": 17.7}}}, {"quantity": "the film's energy over the compound's usual crystal, against free HF and H2O at 0 K, in meV per cation", "methods_and_checks": ["Single points, in VASP unless another code is named, on r²SCAN+rVV10 structures that the learned potential PET-MAD searched, at 0 K with static nuclei. One-shot HSE06 is HSE06's energy and levels on r²SCAN+rVV10's orbitals, without self-consistency. It hasn't been checked against measurements. A search with twice the effort, from another seed, found a lower form, by over 0.02 J/m², in 3 of 34 films with an ending or moved ions that keep their phase. The largest gain was 0.09 J/m², or 8% of their mean surface energy. The records give the forms so found, but a film with no such start may have missed as much."], "members": [{"member": "antipolar orthorhombic (Pbca), (100)", "note": "The bare film that its change counts from is only metastable, 0.37 J/m² over one that has left the phase, in r²SCAN+rVV10.", "r²SCAN+rVV10": 208.9, "r²SCAN": 169.0, "PBEsol": 171.0, "LDA": 178.9, "one-shot HSE06": 174.7, "HSE06": 173.8}, {"member": "monoclinic (P2₁/c), (001)", "r²SCAN+rVV10": 50.3, "r²SCAN": -3.2, "PBEsol": 16.5, "LDA": 27.9, "one-shot HSE06": -4.1, "HSE06": -4.8}, {"member": "monoclinic (P2₁/c), (010)", "r²SCAN+rVV10": 123.5, "r²SCAN": 69.2, "PBEsol": 83.8, "LDA": 98.8, "one-shot HSE06": 69.8, "HSE06": 69.2}, {"member": "monoclinic (P2₁/c), (100)", "r²SCAN+rVV10": 180.5, "r²SCAN": 123.8, "PBEsol": 127.8, "LDA": 152.7, "one-shot HSE06": 118.4, "HSE06": 117.0}, {"member": "non-polar orthorhombic (Pbcn), (100)", "note": "It was cut through a plane of cations, which left at least one face grooved or stepped, with its outer plane only partly filled. Its layers here are equal groups of cations in order of their heights as cut, and one may span two planes. It lies on another cut of the crystal than the one that breaks the fewest bonds, on which it ended higher or left its phase. Like films may lie on either cut, and a difference between them can be mainly due to that. The bare film that its change counts from lies on another cut of the crystal, so that change includes rearranging the film from one cut to the other. The bare film that its change counts from is only metastable, 0.37 J/m² over one that has left the phase, in r²SCAN+rVV10.", "r²SCAN+rVV10": 308.7, "r²SCAN": 214.0, "PBEsol": 239.6, "LDA": 322.5, "one-shot HSE06": 160.0, "HSE06": 158.1}, {"member": "polar orthorhombic (Pca2₁), (001)", "note": "It has left its phase, as it was cut, and its middle fits the monoclinic (P2₁/c) crystal.", "r²SCAN+rVV10": 58.9, "r²SCAN": 6.4, "PBEsol": 24.8, "LDA": 33.9, "one-shot HSE06": 6.6, "HSE06": 6.1}, {"member": "polar orthorhombic (Pca2₁), (010)", "note": "The bare film that its change counts from is only metastable, 0.44 J/m² over one that has left the phase, in r²SCAN+rVV10.", "r²SCAN+rVV10": 218.3, "r²SCAN": 177.5, "PBEsol": 179.3, "LDA": 188.1, "one-shot HSE06": 182.6, "HSE06": 181.6}, {"member": "polar orthorhombic (Pca2₁), (100)", "note": "The bare film that its change counts from is only metastable, 0.06 J/m² over one that has left the phase, in r²SCAN+rVV10.", "r²SCAN+rVV10": 98.8, "r²SCAN": 59.7, "PBEsol": 78.3, "LDA": 75.2, "one-shot HSE06": 69.9, "HSE06": 69.7}, {"member": "tetragonal (P4₂/nmc), (001)", "note": "It has left its phase, as it was cut. The bare film that its change counts from is only metastable, 0.19 J/m² over one that has left the phase, in r²SCAN+rVV10.", "r²SCAN+rVV10": 80.1, "r²SCAN": 30.5, "PBEsol": 46.8, "LDA": 38.1, "one-shot HSE06": 26.5, "HSE06": 25.2}, {"member": "tetragonal (P4₂/nmc), (110)", "note": "A film that we count as having left this phase is 0.80 J/m² lower in r²SCAN+rVV10. Any faces with which it leaves its phase are passed over, so its faces needn't be those that it has at other thicknesses.", "r²SCAN+rVV10": 273.1, "r²SCAN": 231.9, "PBEsol": 236.5, "LDA": 238.8, "one-shot HSE06": 238.7, "HSE06": 237.4}], "agreement": {"margin": 3.0, "all methods": {"on_each_member's_sign": {"agree": 9, "disagree": 1}, "on_each_pair's_order": {"agree": 41, "disagree": 3, "too_close_to_tell": 1}}, "r²SCAN against r²SCAN+rVV10": {"on_each_member's_sign": {"agree": 9, "disagree": 1}, "on_each_pair's_order": {"agree": 44, "disagree": 1}, "mean_difference": -52.2, "mean_absolute_difference_as_percent_of_the_mean_size": 32.6, "mean_absolute_difference_in_changes_between_members_as_percent_of_their_mean_size": 14.8}, "PBEsol against r²SCAN+rVV10": {"on_each_member's_sign": {"agree": 10, "disagree": 0}, "on_each_pair's_order": {"agree": 45, "disagree": 0}, "mean_difference": -39.7, "mean_absolute_difference_as_percent_of_the_mean_size": 24.8, "mean_absolute_difference_in_changes_between_members_as_percent_of_their_mean_size": 12.6}, "LDA against r²SCAN+rVV10": {"on_each_member's_sign": {"agree": 10, "disagree": 0}, "on_each_pair's_order": {"agree": 45, "disagree": 0}, "mean_difference": -24.6, "mean_absolute_difference_as_percent_of_the_mean_size": 17.1, "mean_absolute_difference_in_changes_between_members_as_percent_of_their_mean_size": 13.0}, "one-shot HSE06 against r²SCAN+rVV10": {"on_each_member's_sign": {"agree": 9, "disagree": 1}, "on_each_pair's_order": {"agree": 41, "disagree": 3, "too_close_to_tell": 1}, "mean_difference": -55.8, "mean_absolute_difference_as_percent_of_the_mean_size": 34.9, "mean_absolute_difference_in_changes_between_members_as_percent_of_their_mean_size": 29.1}, "HSE06 against r²SCAN+rVV10": {"on_each_member's_sign": {"agree": 9, "disagree": 1}, "on_each_pair's_order": {"agree": 41, "disagree": 3, "too_close_to_tell": 1}, "mean_difference": -56.8, "mean_absolute_difference_as_percent_of_the_mean_size": 35.5, "mean_absolute_difference_in_changes_between_members_as_percent_of_their_mean_size": 29.5}}}, {"quantity": "the film's gap, in eV", "methods_and_checks": ["Single points, in VASP unless another code is named, on r²SCAN+rVV10 structures that the learned potential PET-MAD searched, at 0 K with static nuclei. One-shot HSE06 is HSE06's energy and levels on r²SCAN+rVV10's orbitals, without self-consistency. The crystals' ionisation energies in HSE06, one-shot or self-consistent, against 9 from photoemission on oxides and GaN: 7% off on average (our mark is 10%), and 3 are too large in size; the changes between them are 71% off (mark 50%), and 24 of 27 go the right way. This missed our marks. A search with twice the effort, from another seed, found a lower form, by over 0.02 J/m², in 3 of 34 films with an ending or moved ions that keep their phase. The largest gain was 0.09 J/m², or 8% of their mean surface energy. The records give the forms so found, but a film with no such start may have missed as much. One-shot gaps are wider than self-consistent ones by 10% in TiO2, 32% in CeO2, and within 5% of them in our other compounds that had both."], "members": [{"member": "antipolar orthorhombic (Pbca), (100)", "note": "The bare film that its change counts from is only metastable, 0.37 J/m² over one that has left the phase, in r²SCAN+rVV10.", "r²SCAN+rVV10": 4.84, "one-shot HSE06": 6.12, "HSE06": 5.99}, {"member": "monoclinic (P2₁/c), (001)", "r²SCAN+rVV10": 4.5, "one-shot HSE06": 5.72, "HSE06": 5.61}, {"member": "monoclinic (P2₁/c), (010)", "r²SCAN+rVV10": 4.77, "one-shot HSE06": 6.0, "HSE06": 5.88}, {"member": "monoclinic (P2₁/c), (100)", "r²SCAN+rVV10": 4.73, "one-shot HSE06": 5.94, "HSE06": 5.84}, {"member": "non-polar orthorhombic (Pbcn), (100)", "note": "It was cut through a plane of cations, which left at least one face grooved or stepped, with its outer plane only partly filled. Its layers here are equal groups of cations in order of their heights as cut, and one may span two planes. It lies on another cut of the crystal than the one that breaks the fewest bonds, on which it ended higher or left its phase. Like films may lie on either cut, and a difference between them can be mainly due to that. The bare film that its change counts from lies on another cut of the crystal, so that change includes rearranging the film from one cut to the other. The bare film that its change counts from is only metastable, 0.37 J/m² over one that has left the phase, in r²SCAN+rVV10.", "r²SCAN+rVV10": 5.31, "one-shot HSE06": 6.55, "HSE06": 6.44}, {"member": "polar orthorhombic (Pca2₁), (001)", "note": "It has left its phase, as it was cut, and its middle fits the monoclinic (P2₁/c) crystal.", "r²SCAN+rVV10": 4.54, "one-shot HSE06": 5.77, "HSE06": 5.65}, {"member": "polar orthorhombic (Pca2₁), (010)", "note": "The bare film that its change counts from is only metastable, 0.44 J/m² over one that has left the phase, in r²SCAN+rVV10.", "r²SCAN+rVV10": 4.91, "one-shot HSE06": 6.18, "HSE06": 6.06}, {"member": "polar orthorhombic (Pca2₁), (100)", "note": "The bare film that its change counts from is only metastable, 0.06 J/m² over one that has left the phase, in r²SCAN+rVV10.", "r²SCAN+rVV10": 4.99, "one-shot HSE06": 6.29, "HSE06": 6.15}, {"member": "tetragonal (P4₂/nmc), (001)", "note": "It has left its phase, as it was cut. The bare film that its change counts from is only metastable, 0.19 J/m² over one that has left the phase, in r²SCAN+rVV10.", "r²SCAN+rVV10": 4.7, "one-shot HSE06": 5.98, "HSE06": 5.85}, {"member": "tetragonal (P4₂/nmc), (110)", "note": "A film that we count as having left this phase is 0.80 J/m² lower in r²SCAN+rVV10. Any faces with which it leaves its phase are passed over, so its faces needn't be those that it has at other thicknesses.", "r²SCAN+rVV10": 4.67, "one-shot HSE06": 5.94, "HSE06": 5.78}], "agreement": {"margin": 0.05, "all methods": {"on_each_member's_sign": {"agree": 10, "disagree": 0}, "on_each_pair's_order": {"agree": 39, "disagree": 0, "too_close_to_tell": 6}}, "one-shot HSE06 against r²SCAN+rVV10": {"on_each_member's_sign": {"agree": 10, "disagree": 0}, "on_each_pair's_order": {"agree": 39, "disagree": 0, "too_close_to_tell": 6}, "mean_difference": 1.25, "mean_absolute_difference_as_percent_of_the_mean_size": 26.1, "mean_absolute_difference_in_changes_between_members_as_percent_of_their_mean_size": 13.5}, "HSE06 against r²SCAN+rVV10": {"on_each_member's_sign": {"agree": 10, "disagree": 0}, "on_each_pair's_order": {"agree": 40, "disagree": 0, "too_close_to_tell": 5}, "mean_difference": 1.13, "mean_absolute_difference_as_percent_of_the_mean_size": 23.5, "mean_absolute_difference_in_changes_between_members_as_percent_of_their_mean_size": 8.8}}}, {"quantity": "the crystal's ionisation energy through the film's faces, as their mean, in eV", "methods_and_checks": ["Single points, in VASP unless another code is named, on r²SCAN+rVV10 structures that the learned potential PET-MAD searched, at 0 K with static nuclei. One-shot HSE06 is HSE06's energy and levels on r²SCAN+rVV10's orbitals, without self-consistency. The crystals' ionisation energies in HSE06, one-shot or self-consistent, against 9 from photoemission on oxides and GaN: 7% off on average (our mark is 10%), and 3 are too large in size; the changes between them are 71% off (mark 50%), and 24 of 27 go the right way. This missed our marks. A search with twice the effort, from another seed, found a lower form, by over 0.02 J/m², in 3 of 34 films with an ending or moved ions that keep their phase. The largest gain was 0.09 J/m², or 8% of their mean surface energy. The records give the forms so found, but a film with no such start may have missed as much. One-shot gaps are wider than self-consistent ones by 10% in TiO2, 32% in CeO2, and within 5% of them in our other compounds that had both."], "members": [{"member": "antipolar orthorhombic (Pbca), (100)", "note": "The bare film that its change counts from is only metastable, 0.37 J/m² over one that has left the phase, in r²SCAN+rVV10.", "r²SCAN+rVV10": 9.21, "one-shot HSE06": 9.97, "HSE06": 10.06}, {"member": "monoclinic (P2₁/c), (001)", "r²SCAN+rVV10": 7.69, "one-shot HSE06": 8.42, "HSE06": 8.44}, {"member": "monoclinic (P2₁/c), (010)", "r²SCAN+rVV10": 8.32, "one-shot HSE06": 9.05, "HSE06": 9.1}, {"member": "monoclinic (P2₁/c), (100)", "r²SCAN+rVV10": 9.11, "one-shot HSE06": 9.84, "HSE06": 9.93}, {"member": "non-polar orthorhombic (Pbcn), (100)", "note": "It was cut through a plane of cations, which left at least one face grooved or stepped, with its outer plane only partly filled. Its layers here are equal groups of cations in order of their heights as cut, and one may span two planes. It lies on another cut of the crystal than the one that breaks the fewest bonds, on which it ended higher or left its phase. Like films may lie on either cut, and a difference between them can be mainly due to that. The bare film that its change counts from lies on another cut of the crystal, so that change includes rearranging the film from one cut to the other. The bare film that its change counts from is only metastable, 0.37 J/m² over one that has left the phase, in r²SCAN+rVV10.", "r²SCAN+rVV10": 8.87, "one-shot HSE06": 9.6, "HSE06": 9.68}, {"member": "polar orthorhombic (Pca2₁), (001)", "note": "It has left its phase, as it was cut, and its middle fits the monoclinic (P2₁/c) crystal."}, {"member": "polar orthorhombic (Pca2₁), (010)", "note": "The bare film that its change counts from is only metastable, 0.44 J/m² over one that has left the phase, in r²SCAN+rVV10.", "r²SCAN+rVV10": 9.09, "one-shot HSE06": 9.84, "HSE06": 9.93}, {"member": "polar orthorhombic (Pca2₁), (100)", "note": "The bare film that its change counts from is only metastable, 0.06 J/m² over one that has left the phase, in r²SCAN+rVV10.", "r²SCAN+rVV10": 8.3, "one-shot HSE06": 9.05, "HSE06": 9.1}, {"member": "tetragonal (P4₂/nmc), (001)", "note": "It has left its phase, as it was cut. The bare film that its change counts from is only metastable, 0.19 J/m² over one that has left the phase, in r²SCAN+rVV10."}, {"member": "tetragonal (P4₂/nmc), (110)", "note": "A film that we count as having left this phase is 0.80 J/m² lower in r²SCAN+rVV10. Any faces with which it leaves its phase are passed over, so its faces needn't be those that it has at other thicknesses.", "r²SCAN+rVV10": 8.65, "one-shot HSE06": 9.36, "HSE06": 9.44}], "agreement": {"margin": 0.05, "all methods": {"on_each_member's_sign": {"agree": 8, "disagree": 0}, "on_each_pair's_order": {"agree": 26, "disagree": 0, "too_close_to_tell": 2}}, "one-shot HSE06 against r²SCAN+rVV10": {"on_each_member's_sign": {"agree": 8, "disagree": 0}, "on_each_pair's_order": {"agree": 26, "disagree": 0, "too_close_to_tell": 2}, "mean_difference": 0.736, "mean_absolute_difference_as_percent_of_the_mean_size": 8.5, "mean_absolute_difference_in_changes_between_members_as_percent_of_their_mean_size": 3.0}, "HSE06 against r²SCAN+rVV10": {"on_each_member's_sign": {"agree": 8, "disagree": 0}, "on_each_pair's_order": {"agree": 26, "disagree": 0, "too_close_to_tell": 2}, "mean_difference": 0.805, "mean_absolute_difference_as_percent_of_the_mean_size": 9.3, "mean_absolute_difference_in_changes_between_members_as_percent_of_their_mean_size": 6.4}}}, {"quantity": "the energy of the change from the bare film, against free HF and H2O at 0 K, in eV for each (O replaced by 2 F)", "methods_and_checks": ["Single points, in VASP unless another code is named, on r²SCAN+rVV10 structures that the learned potential PET-MAD searched, at 0 K with static nuclei. One-shot HSE06 is HSE06's energy and levels on r²SCAN+rVV10's orbitals, without self-consistency. It hasn't been checked against measurements. A search with twice the effort, from another seed, found a lower form, by over 0.02 J/m², in 3 of 34 films with an ending or moved ions that keep their phase. The largest gain was 0.09 J/m², or 8% of their mean surface energy. The records give the forms so found, but a film with no such start may have missed as much."], "members": [{"member": "antipolar orthorhombic (Pbca), (100)", "note": "The bare film that its change counts from is only metastable, 0.37 J/m² over one that has left the phase, in r²SCAN+rVV10.", "r²SCAN+rVV10": -2.781, "r²SCAN": -2.717, "PBEsol": -2.425, "LDA": -2.658, "one-shot HSE06": -2.506, "HSE06": -2.506}, {"member": "monoclinic (P2₁/c), (001)", "r²SCAN+rVV10": -3.044, "r²SCAN": -2.927, "PBEsol": -2.697, "LDA": -3.104, "one-shot HSE06": -2.685, "HSE06": -2.681}, {"member": "monoclinic (P2₁/c), (010)", "r²SCAN+rVV10": -2.212, "r²SCAN": -2.156, "PBEsol": -1.928, "LDA": -2.257, "one-shot HSE06": -1.937, "HSE06": -1.938}, {"member": "monoclinic (P2₁/c), (100)", "r²SCAN+rVV10": -2.656, "r²SCAN": -2.593, "PBEsol": -2.315, "LDA": -2.539, "one-shot HSE06": -2.389, "HSE06": -2.391}, {"member": "non-polar orthorhombic (Pbcn), (100)", "note": "It was cut through a plane of cations, which left at least one face grooved or stepped, with its outer plane only partly filled. Its layers here are equal groups of cations in order of their heights as cut, and one may span two planes. It lies on another cut of the crystal than the one that breaks the fewest bonds, on which it ended higher or left its phase. Like films may lie on either cut, and a difference between them can be mainly due to that. The bare film that its change counts from lies on another cut of the crystal, so that change includes rearranging the film from one cut to the other. The bare film that its change counts from is only metastable, 0.37 J/m² over one that has left the phase, in r²SCAN+rVV10.", "r²SCAN+rVV10": -3.222, "r²SCAN": -3.195, "PBEsol": -2.942, "LDA": -3.115, "one-shot HSE06": -3.045, "HSE06": -3.043}, {"member": "polar orthorhombic (Pca2₁), (010)", "note": "The bare film that its change counts from is only metastable, 0.44 J/m² over one that has left the phase, in r²SCAN+rVV10.", "r²SCAN+rVV10": -2.786, "r²SCAN": -2.723, "PBEsol": -2.431, "LDA": -2.664, "one-shot HSE06": -2.513, "HSE06": -2.513}, {"member": "polar orthorhombic (Pca2₁), (100)", "note": "The bare film that its change counts from is only metastable, 0.06 J/m² over one that has left the phase, in r²SCAN+rVV10.", "r²SCAN+rVV10": -2.808, "r²SCAN": -2.695, "PBEsol": -2.465, "LDA": -2.855, "one-shot HSE06": -2.426, "HSE06": -2.421}, {"member": "tetragonal (P4₂/nmc), (001)", "note": "It has left its phase, as it was cut. The bare film that its change counts from is only metastable, 0.19 J/m² over one that has left the phase, in r²SCAN+rVV10.", "r²SCAN+rVV10": -3.102, "r²SCAN": -3.059, "PBEsol": -2.819, "LDA": -3.233, "one-shot HSE06": -2.889, "HSE06": -2.886}, {"member": "tetragonal (P4₂/nmc), (110)", "note": "A film that we count as having left this phase is 0.80 J/m² lower in r²SCAN+rVV10. Any faces with which it leaves its phase are passed over, so its faces needn't be those that it has at other thicknesses.", "r²SCAN+rVV10": -2.838, "r²SCAN": -2.74, "PBEsol": -2.512, "LDA": -2.912, "one-shot HSE06": -2.529, "HSE06": -2.526}], "agreement": {"margin": 0.03, "all methods": {"on_each_member's_sign": {"agree": 9, "disagree": 0}, "on_each_pair's_order": {"agree": 27, "disagree": 3, "too_close_to_tell": 6}}, "r²SCAN against r²SCAN+rVV10": {"on_each_member's_sign": {"agree": 9, "disagree": 0}, "on_each_pair's_order": {"agree": 30, "disagree": 0, "too_close_to_tell": 6}, "mean_difference": 0.0716, "mean_absolute_difference_as_percent_of_the_mean_size": 2.5, "mean_absolute_difference_in_changes_between_members_as_percent_of_their_mean_size": 11.0}, "PBEsol against r²SCAN+rVV10": {"on_each_member's_sign": {"agree": 9, "disagree": 0}, "on_each_pair's_order": {"agree": 32, "disagree": 0, "too_close_to_tell": 4}, "mean_difference": 0.324, "mean_absolute_difference_as_percent_of_the_mean_size": 11.5, "mean_absolute_difference_in_changes_between_members_as_percent_of_their_mean_size": 11.1}, "LDA against r²SCAN+rVV10": {"on_each_member's_sign": {"agree": 9, "disagree": 0}, "on_each_pair's_order": {"agree": 30, "disagree": 1, "too_close_to_tell": 5}, "mean_difference": 0.0124, "mean_absolute_difference_as_percent_of_the_mean_size": 3.2, "mean_absolute_difference_in_changes_between_members_as_percent_of_their_mean_size": 35.5}, "one-shot HSE06 against r²SCAN+rVV10": {"on_each_member's_sign": {"agree": 9, "disagree": 0}, "on_each_pair's_order": {"agree": 30, "disagree": 0, "too_close_to_tell": 6}, "mean_difference": 0.281, "mean_absolute_difference_as_percent_of_the_mean_size": 9.9, "mean_absolute_difference_in_changes_between_members_as_percent_of_their_mean_size": 22.6}, "HSE06 against r²SCAN+rVV10": {"on_each_member's_sign": {"agree": 9, "disagree": 0}, "on_each_pair's_order": {"agree": 29, "disagree": 0, "too_close_to_tell": 7}, "mean_difference": 0.283, "mean_absolute_difference_as_percent_of_the_mean_size": 10.0, "mean_absolute_difference_in_changes_between_members_as_percent_of_their_mean_size": 23.0}}}, {"quantity": "the mean surface stress, in N/m", "methods_and_checks": ["Single points, in VASP unless another code is named, on r²SCAN+rVV10 structures that the learned potential PET-MAD searched, at 0 K with static nuclei. One-shot HSE06 is HSE06's energy and levels on r²SCAN+rVV10's orbitals, without self-consistency. It hasn't been checked against measurements. A search with twice the effort, from another seed, found a lower form, by over 0.02 J/m², in 3 of 34 films with an ending or moved ions that keep their phase. The largest gain was 0.09 J/m², or 8% of their mean surface energy. The records give the forms so found, but a film with no such start may have missed as much."], "members": [{"member": "antipolar orthorhombic (Pbca), (100)", "note": "The bare film that its change counts from is only metastable, 0.37 J/m² over one that has left the phase, in r²SCAN+rVV10.", "r²SCAN+rVV10": -0.43}, {"member": "monoclinic (P2₁/c), (001)", "r²SCAN+rVV10": 0.87}, {"member": "monoclinic (P2₁/c), (010)", "r²SCAN+rVV10": 0.93}, {"member": "monoclinic (P2₁/c), (100)", "r²SCAN+rVV10": 0.68}, {"member": "non-polar orthorhombic (Pbcn), (100)", "note": "It was cut through a plane of cations, which left at least one face grooved or stepped, with its outer plane only partly filled. Its layers here are equal groups of cations in order of their heights as cut, and one may span two planes. It lies on another cut of the crystal than the one that breaks the fewest bonds, on which it ended higher or left its phase. Like films may lie on either cut, and a difference between them can be mainly due to that. The bare film that its change counts from lies on another cut of the crystal, so that change includes rearranging the film from one cut to the other. The bare film that its change counts from is only metastable, 0.37 J/m² over one that has left the phase, in r²SCAN+rVV10.", "r²SCAN+rVV10": -1.64}, {"member": "polar orthorhombic (Pca2₁), (001)", "note": "It has left its phase, as it was cut, and its middle fits the monoclinic (P2₁/c) crystal."}, {"member": "polar orthorhombic (Pca2₁), (010)", "note": "The bare film that its change counts from is only metastable, 0.44 J/m² over one that has left the phase, in r²SCAN+rVV10.", "r²SCAN+rVV10": -0.25}, {"member": "polar orthorhombic (Pca2₁), (100)", "note": "The bare film that its change counts from is only metastable, 0.06 J/m² over one that has left the phase, in r²SCAN+rVV10.", "r²SCAN+rVV10": -0.25}, {"member": "tetragonal (P4₂/nmc), (001)", "note": "It has left its phase, as it was cut. The bare film that its change counts from is only metastable, 0.19 J/m² over one that has left the phase, in r²SCAN+rVV10."}, {"member": "tetragonal (P4₂/nmc), (110)", "note": "A film that we count as having left this phase is 0.80 J/m² lower in r²SCAN+rVV10. Any faces with which it leaves its phase are passed over, so its faces needn't be those that it has at other thicknesses.", "r²SCAN+rVV10": 1.46}]}, {"quantity": "the polar shift in the film's middle, as a percentage of the crystal's", "methods_and_checks": ["Single points, in VASP unless another code is named, on r²SCAN+rVV10 structures that the learned potential PET-MAD searched, at 0 K with static nuclei. One-shot HSE06 is HSE06's energy and levels on r²SCAN+rVV10's orbitals, without self-consistency. It hasn't been checked against measurements. A search with twice the effort, from another seed, found a lower form, by over 0.02 J/m², in 3 of 34 films with an ending or moved ions that keep their phase. The largest gain was 0.09 J/m², or 8% of their mean surface energy. The records give the forms so found, but a film with no such start may have missed as much."], "members": [{"member": "polar orthorhombic (Pca2₁), (001)", "note": "It has left its phase, as it was cut, and its middle fits the monoclinic (P2₁/c) crystal."}, {"member": "polar orthorhombic (Pca2₁), (010)", "note": "The bare film that its change counts from is only metastable, 0.44 J/m² over one that has left the phase, in r²SCAN+rVV10.", "r²SCAN+rVV10": 103.0}, {"member": "polar orthorhombic (Pca2₁), (100)", "note": "The bare film that its change counts from is only metastable, 0.06 J/m² over one that has left the phase, in r²SCAN+rVV10.", "r²SCAN+rVV10": 97.0}]}]}